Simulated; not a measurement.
{"formula": "Ra4Mn3AmO12", "space_group": "R-3m", "property": "relaxed structure and formation energy", "method": {"name": "r²SCAN+U (U = 1.7 eV on Mn)", "program": "dft", "known_error": "On oxides and halides with a U in our tests, it missed measured formation enthalpies by 0.03 eV per atom and volumes by 1% on average."}, "notes": ["DFT took every step of the relaxation. No distortion of lower symmetry was looked for, except any that an order of spins or orbitals brings, so the crystal may be unstable against one.", "The values with spin–orbit coupling rest on a further run, with no atom moved and the spins started along c. All the others leave it out. With Pa to Cm we haven't tested the coupling's effect on the formation energy against measurement, and it can differ much between functionals and between programs.", "The hull is built from a list of measured and predicted phases of these elements, in the same method. Most of those were relaxed by a learned potential and then loosely by DFT, which in a few left the potential's cell as it was.", "The energies of the metals with a U, and of O₂, F₂ and Cl₂, each have a shift that is fitted to measured formation enthalpies.", "The density takes Am's mass number as 243.", "A label such as Ra1 counts that element's sites, in the structure's order.", "Our list of phases has no other structure of this formula, so none was compared.", "Nearly all the compounds of Am and Ra from which the hull is built are copies of like elements' compounds, so a missing competing phase is likelier than usual.", "A partly filled 5f shell has several states in r²SCAN, and a calculation can end in one that is up to 0.1 eV per atom above the lowest, with another gap and another ranking of the magnetic orders. In our tests against measurement, r²SCAN bound trivalent americium too weakly, by about 0.8 eV for each Am atom, and tetravalent by 0.4. So it can make americium divalent where it really isn't.", "The moments on americium are the spins alone, without the orbital moment. In trivalent americium, the usual kind, the orbital moment cancels the spin, so americium may really have no moment.", "Radium and americium have no stable isotopes, so this crystal is radioactive.", "Its gap is called direct or indirect in the zone of the magnetic cell, which is twice as large as the crystal's primitive cell and folds its bands. r²SCAN puts the filled 5f levels of americium too high and the empty ones too low, so the real gap may be much wider than r²SCAN's, as it was by 1.5 to 2 eV in our tests of three dioxides.", "With spin–orbit coupling a gap in r²SCAN+U is usually too narrow, so it needn't be nearer the real one than the gap without.", "r²SCAN+U can choose the wrong magnetic order, or give one to a crystal that really has none."], "caution": "Some of these results are doubtful; see the notes after them.", "structure": {"cell": {"a": 5.915, "c": 28.721}, "sites": [["Ra", "6c", 0, 0, 0.2158], ["Ra", "6c", 0, 0, 0.3693], ["Mn", "3a", 0, 0, 0], ["Mn", "6c", 0, 0, 0.0877], ["Am", "3b", 0, 0, 0.5], ["O", "18h", 0.1427, 0.8573, 0.9575], ["O", "18h", 0.1565, 0.8435, 0.1231]], "relaxed_in": "r²SCAN+U (U = 1.7 eV on Mn)", "before_relaxation": {"source": "a guess, made by putting other elements into another crystal's structure, with its cell estimated from like compounds, by learned potentials and a fit to DFT's volumes", "space_group": "R-3m", "cell": {"a": 5.921, "c": 29.147}, "sites": [["Ra", "6c", 0, 0, 0.219], ["Ra", "6c", 0, 0, 0.3692], ["Mn", "3a", 0, 0, 0], ["Mn", "6c", 0, 0, 0.088], ["Am", "3b", 0, 0, 0.5], ["O", "18h", 0.1454, 0.8546, 0.9586], ["O", "18h", 0.1548, 0.8452, 0.1203]]}}, "values": {"formation_energy_eV_per_atom": -2.649, "energy_above_hull_meV_per_atom": 0, "band_gap_eV": 1.19, "gap_is_direct": false, "least_direct_gap_eV": 1.21, "density_g_per_cm3": 8.61, "volume_Å3_per_atom": 14.51, "magnetic_order": "antiferromagnetic", "kind_of_order_is_decided_in_this_method": true, "net_moment_μB_per_formula_unit": 0.0, "formation_energy_with_spin_orbit_eV_per_atom": -2.67, "band_gap_with_spin_orbit_eV": 1.06, "dimensions_of_bonding": 3, "is_polar": false, "nearest_neighbours_Å": {"Mn–O": 1.9, "Am–O": 2.2, "Ra–O": 2.91}, "neighbours": {"Ra1 and Ra2": "12 O at 2.91 to 3.11 Å", "Mn1 and Mn2": "6 O at 1.90 to 1.95 Å [MnO₆ octahedron, angles 81 to 97°]", "Am": "6 O at 2.20 Å [AmO₆ octahedron]", "O1": "2 Mn at 1.91 and 1.95 Å (81° apart) and 4 Ra (1 at 2.91, 2 at 2.97 and 1 at 2.98 Å)", "O2": "1 Mn at 1.90 Å, 1 Am at 2.20 Å and 4 Ra (2 at 2.96, 1 at 3.09 and 1 at 3.11 Å)"}, "shortest_distances_of_other_pairs_Å": {"Mn–Mn": 2.52, "Ra–Mn": 3.52, "Ra–Am": 3.69, "Ra–Ra": 3.99}, "lowest_mixture_of_other_formulas": [{"formula": "RaMnO3", "space_group": "P6_3/mmc", "share_of_atoms": 0.75, "formation_energy_eV_per_atom": -2.487, "structure_is_by_analogy": true}, {"formula": "RaAmO3", "space_group": "R-3c", "share_of_atoms": 0.25, "formation_energy_eV_per_atom": -3.113, "structure_is_by_analogy": true}], "energy_above_that_mixture_meV_per_atom": -5}, "notes_on_the_results": {"notes": ["Through its 12 O, Ra1 shares faces with 7 Ra, 4 Mn and 3 Am, and corners with 9 Ra and 3 Mn. Through its 12 O, Ra2 shares faces with 7 Ra, 6 Mn and 1 Am, and corners with 9 Ra and 3 Mn. Through its 6 O, Mn1 shares faces with 6 Ra and 2 Mn, and corners with 6 Ra. Through its 6 O, Mn2 shares faces with 7 Ra and 1 Mn, and corners with 3 Ra and 3 Am. Through its 6 O, Am shares faces with 8 Ra, and corners with 6 Mn.", "The formation energy is relative to bcc Ra, Mn's fitted energy, distorted double hcp Am (antiferromagnetic in r²SCAN, unlike the real metal) and O₂'s fitted energy.", "The relaxed crystal is itself among the listed phases, one built by analogy with a form of Ba₄CeMn₃O₁₂.", "In its magnetic order, a distortion strains the crystal by up to 0.5% and shifts atoms by up to 0.03 Å, which is averaged out in the structure that is given. Before that averaging, Am has 6 O (4 at 2.18 and 2 at 2.24 Å); Mn2 has 6 O at 1.89 to 1.97 Å.", "Occupations of the d shells' natural orbitals, out of 1 for each spin, with U = 1.7 eV on Mn: Mn1, majority 0.99 × 3, 0.49 × 2 and minority 0.34 × 2, 0.14 × 3; Mn2, majority 0.99 × 3, 0.52, 0.49 and minority 0.32, 0.31, 0.14, 0.13 × 2.", "Its band edges weren't searched for again with spin–orbit coupling, so its gap with that may be too wide."]}, "run_times": {"relaxation_and_ground_state": ["r²SCAN+U single point, 18 runs (20 atoms, spin-polarised): from 55 s (49 k-points, light settings) to 4.8 min (32 k-points) on 4 vCPUs (Intel Xeon), summing to 32 min.", "r²SCAN+U single point, 20 runs (spin-polarised): from 21 s (20 atoms, 49 k-points, light settings) to 3.9 min (20 atoms, 32 k-points) on 16 vCPUs (Intel Xeon), summing to 32 min.", "r²SCAN+U search for the lowest filling of the orbitals (20 atoms, 16 k-points, spin-polarised, light settings): 12 min on 4 vCPUs (Intel Xeon).", "r²SCAN+U relaxation, 5 runs (spin-polarised): from 81 s (20 atoms, 196 k-points, 2 steps) to 11 min (40 atoms, 32 k-points, 9 steps) on 16 vCPUs (Intel Xeon), summing to 28 min.", "r²SCAN+U single point with band energies, 3 runs (40 atoms, spin-polarised): from 60 s (12 k-points, bands at 12 k-points) to 4.4 min (80 k-points, bands at 55 k-points) on 16 vCPUs (Intel Xeon), summing to 8.8 min.", "r²SCAN+U+SOC single point with band energies (40 atoms, 12 k-points, bands at 12 k-points): 16 min on 16 vCPUs (Intel Xeon).", "Together these used 26 vCPU-hours."]}}